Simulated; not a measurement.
{"film": "amorphous In–Ga oxide (In:Ga = 1:5)", "defect": "an oxygen vacancy", "method": "Plane-wave PAW DFT in VASP 6.6.1, with the potentials In_d, Ga_d_GW, Zn, O and H, at 450 eV, in a periodic amorphous cell of about 72 metal atoms, made self-consistent at the one k-point (¼, ¼, ¼). Each run begins with a rough one in PBEsol, which in a charged cell gives a BRMIX warning, as it starts from neutral atoms. Every run is a single point at a structure that r²SCAN relaxed in our DFT code, in a cell that a learned potential had quenched. A defect's structure is a minimum from a search about one site. It needn't be the lowest there, nor its charge the stable one. The cell has one defect for about 100 O, and a uniform background cancels any charge. Its O are matched to the perfect film's by the least movement, which also names any vacant site, and a distance from the defect is from the nearest of that site and its H. The O K edge is the absorption of X-rays by one O's 1s electron, in the dipole approximation, as the mean of three polarisations. The cell is made self-consistent, without spin, with a whole 1s electron or half of one taken from that O and from the cell, in the meta-GGA r²SCAN or LAK. With that density held, the empty levels are found at four special k-points. A line's energy is its level, plus the cost in total energy of the whole hole in the same functional, plus one constant for each method, which puts crystalline ZnO's highest peak at 537.6 eV, the median of seven published spectra, which span 1.1 eV. Lines are Gaussians, 1 eV wide at half height, and there are no vibrations or excitations of a second electron. Everything is for 528 to 548 eV. The edge is where the cross-section first reaches 0.25 Mb, the mean energy is weighted by it, and a peak is a maximum that stands out by 3% of the highest. An initial-state shift is the depth of r²SCAN's 1s level with no hole, less the mean in the perfect cell. For that, the levels of the half of the atoms that lie furthest from the defect are aligned with the perfect cell's. The O is the hydroxyl's, or at a vacancy the one within 4 Å whose level the vacancy changes most, up or down. It's compared with the O at the same site of the perfect film. A film's spectrum would be the mean over all its O. The initial-state shifts aren't corrected for the charged defect's periodic images or background. In, Ga and Zn count as bonded to O within 2.65, 2.35 and 2.5 Å, and to H within 2.45, 2.2 and 2.25, and H to O within 1.3.", "film's_making": "The film is modelled by 8 cubic, periodic and stoichiometric cells of 180 atoms, with no surface and no hydrogen of their own. A learned potential cooled each from a melt, at 10 K/ps from 1,900 to 700 K, at no pressure. r²SCAN relaxed the cells to zero pressure, though a cube keeps a shear stress of about 1 GPa, and aged them: it put a vacancy (neutral, and +2) or a proton at each O, or a hydride beside each metal atom, relaxed, undid that and relaxed again, and kept any form that was over 0.04 eV lower with no O–O or metal–metal bond. A wider search can still find lower ones. A sputtered or ALD film isn't made so, and its structure may differ.", "known_errors": "At three sites in r²SCAN with a whole hole, a 3×3×3 mesh in place of the four k-points changed the cross-section by 1% on average, and moved the edge and peaks by at most 0.1 eV, though a faint peak can come or go. No larger cell was tried, and no second code has repeated a spectrum.", "lab_check": "Six measured peaks of crystalline β-Ga₂O₃, In₂O₃ and Mg(OH)₂ were compared with our nearest ones. On the scale that we had fixed beforehand, from the highest peaks of ZnO and MgO, r²SCAN's with a whole hole were 1.0 eV off on average, or 30% of the peaks' spacing, which misses our bar of 15%. That matched different peaks of MgO, so after seeing the spectra we set the scale here on ZnO alone. On it the miss is 0.5 eV (15%) with a whole hole in either functional, which is no fresh test. Half a hole does as well on the oxides, but gives no separate first peak in the hydroxide. The heights weren't checked, and we found no measured spectrum of a film like these or of a defect.", "series": "O K edges: oxygen vacancies in amorphous In–Ga oxide (In:Ga = 1:5)", "cell": {"name": "cell 8, site 131", "atoms_with_no_defect": "In12 Ga60 O108", "side_Å": 12.98, "film's_density_g/cm³": 5.5}, "charge": "+2", "metals_about_the_vacant_site_in_the_perfect_film": "Ga3", "atoms_within_4_Å_of_the_defect_or_described_below,_by_their_numbers_in_this_cell,_xyz_in_Å": "the vacant site: 0.00 0.00 0.00; Ga 48: 0.78 1.45 0.69; O 145: 1.27 0.88 -1.05; Ga 55: 0.18 -0.60 -1.78; O 98: -2.05 -0.44 0.69; O 170: 0.90 0.23 2.01; O 117: 0.82 -2.26 -1.19; O 96: -0.37 2.80 0.18; O 100: -1.56 -1.21 -2.06; O 73: 2.07 -2.16 1.27; Ga 68: -2.99 -1.12 -0.85; O 85: -1.94 1.93 -2.10; Ga 37: -2.83 0.68 1.95; O 142: 1.03 -0.34 -3.37; Ga 70: 2.73 -0.64 2.32; In 10: -2.16 -2.33 1.82; Ga 12: 2.59 -2.56 -0.55; O 84: 0.96 2.87 2.24; O 87: -0.61 -3.62 0.87; Ga 50: -0.38 -3.65 -0.95; Ga 40: -1.13 3.42 -1.42; Ga 27: 2.76 1.55 -2.22; Ga 42: 0.83 -3.27 2.03; O 165: 3.41 -1.27 -1.64", "about_this_form": ["A wider search in r²SCAN has since found a lower form at this site and charge.", "The film doesn't go back once this defect is undone, so its changes include a lasting rearrangement."], "O": "atom 145", "is": "the most changed O within 4 Å", "neighbours_(and_how_many_O_each_metal_has)": "Ga at 1.90 Å (4 O), Ga at 1.98 Å (4 O), Ga at 2.01 Å (4 O)", "from_the_defect_Å": 1.87, "in_the_perfect_film": "Ga at 1.81 Å (4 O), Ga at 1.82 Å (4 O)", "moved_from_there_Å": 0.89, "initial-state_shift_in_r²SCAN_eV": 1.08, "of_which_the_change_from_the_perfect_film_eV": 1.28, "absorption_in_the_perfect_film": {"cross-section_in_Mb_at_every_0.5_eV_from_528_eV": {"r²SCAN, whole hole": "0.00 0.00 0.00 0.00 0.00 0.00 0.04 0.14 0.31 0.54 0.74 0.90 1.03 0.93 0.68 0.59 0.69 0.76 0.71 0.65 0.64 0.64 0.61 0.57 0.53 0.49 0.52 0.53 0.51 0.49 0.47 0.46 0.48 0.51 0.50 0.47 0.42 0.37 0.36 0.39 0.41", "r²SCAN, half a hole": "0.00 0.00 0.00 0.00 0.00 0.01 0.03 0.10 0.24 0.46 0.61 0.79 1.03 1.02 0.79 0.72 0.84 0.86 0.78 0.74 0.74 0.75 0.73 0.71 0.66 0.66 0.68 0.65 0.60 0.58 0.57 0.58 0.61 0.60 0.58 0.54 0.47 0.43 0.45 0.48 0.49", "LAK, whole hole": "0.00 0.00 0.00 0.00 0.00 0.01 0.08 0.23 0.37 0.53 0.70 0.85 0.96 0.88 0.70 0.64 0.71 0.73 0.62 0.57 0.60 0.60 0.55 0.54 0.52 0.49 0.51 0.53 0.51 0.48 0.47 0.46 0.48 0.50 0.49 0.45 0.39 0.35 0.35 0.38 0.40"}, "peaks_in_eV_(and_Mb)": {"r²SCAN, whole hole": "534.1 (1.03), 536.5 (0.76), 541.3 (0.54), 544.6 (0.51)", "r²SCAN, half a hole": "534.2 (1.07), 536.3 (0.87), 541.0 (0.68), 544.2 (0.61)", "LAK, whole hole": "534.1 (0.96), 536.3 (0.74), 538.2 (0.61), 541.4 (0.53), 544.6 (0.50)"}, "edge_eV": {"r²SCAN, whole hole": 531.84, "r²SCAN, half a hole": 532.02, "LAK, whole hole": 531.57}, "mean_energy_eV": {"r²SCAN, whole hole": 538.93, "r²SCAN, half a hole": 539.28, "LAK, whole hole": 538.85}}, "absorption_with_the_defect": {"cross-section_in_Mb_at_every_0.5_eV_from_528_eV": {"r²SCAN, whole hole": "0.00 0.00 0.00 0.00 0.00 0.00 0.00 0.02 0.07 0.46 1.60 2.09 1.35 0.69 0.51 0.53 0.52 0.49 0.57 0.58 0.50 0.48 0.51 0.53 0.50 0.46 0.43 0.50 0.59 0.51 0.41 0.43 0.48 0.48 0.44 0.44 0.48 0.49 0.46 0.42 0.41", "r²SCAN, half a hole": "0.00 0.00 0.00 0.00 0.00 0.00 0.00 0.02 0.08 0.31 0.88 1.67 1.88 1.38 0.96 0.77 0.63 0.62 0.68 0.62 0.56 0.60 0.65 0.65 0.58 0.50 0.53 0.68 0.69 0.57 0.53 0.55 0.54 0.52 0.51 0.54 0.56 0.56 0.53 0.49 0.50", "LAK, whole hole": "0.00 0.00 0.00 0.00 0.00 0.00 0.01 0.03 0.11 0.73 1.89 1.89 1.05 0.57 0.51 0.54 0.52 0.50 0.56 0.54 0.47 0.46 0.49 0.51 0.48 0.43 0.41 0.46 0.55 0.50 0.41 0.43 0.49 0.48 0.42 0.42 0.47 0.48 0.45 0.40 0.39"}, "peaks_in_eV_(and_Mb)": {"r²SCAN, whole hole": "533.4 (2.12), 537.3 (0.60), 542.0 (0.59), 546.3 (0.50)", "r²SCAN, half a hole": "533.8 (1.92), 537.0 (0.68), 539.3 (0.66), 541.7 (0.72)", "LAK, whole hole": "533.2 (2.10), 537.2 (0.57), 542.1 (0.55), 544.1 (0.50), 546.4 (0.48)"}, "edge_eV": {"r²SCAN, whole hole": 532.33, "r²SCAN, half a hole": 532.42, "LAK, whole hole": 532.2}, "mean_energy_eV": {"r²SCAN, whole hole": 538.66, "r²SCAN, half a hole": 538.92, "LAK, whole hole": 538.57}}, "change_from_the_perfect_film_eV": {"edge": {"r²SCAN, whole hole": 0.49, "r²SCAN, half a hole": 0.4, "LAK, whole hole": 0.63}, "mean energy": {"r²SCAN, whole hole": -0.26, "r²SCAN, half a hole": -0.35, "LAK, whole hole": -0.28}}, "run_times": ["r²SCAN ground state, with core levels and field gradients, in VASP, 2 runs (179 to 180 atoms): 573 to 735 s each on 16 vCPUs (Intel Xeon).", "r²SCAN single point with a core hole, and its absorption at that density, in VASP, 2 runs (179 to 180 atoms): 1,558 to 2,029 s each on 16 vCPUs (AMD EPYC, Intel Xeon).", "r²SCAN single point with half a core hole, and its absorption at that density, in VASP, 2 runs (179 to 180 atoms): 2,295 to 5,316 s each on 16 vCPUs (AMD EPYC, Intel Xeon).", "LAK single point with a core hole, and its absorption at that density, in VASP, 2 runs (179 to 180 atoms): 2,815 to 2,917 s each on 16 vCPUs (AMD EPYC).", "LAK ground state, with core levels and field gradients, in VASP, 2 runs (179 to 180 atoms): 845 to 1,049 s each on 16 vCPUs (AMD EPYC)."]}